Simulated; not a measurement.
{"step": "MoO2(NH)* → MoO(OH)N*", "face": "β-Mo₂N(001)", "about": "Part of a network of reactions for the thermal atomic layer deposition of Mo2N on itself. The slab was cut from the crystal at rev-vdW-DF2's lattice (a = 4.244, c = 7.987 Å), and is 10.3 Å thick, with its lowest 67% of atoms held and Mo and N outermost. In rev-vdW-DF2 it had the lowest surface energy of 12 endings with the film's own formula, of 8 low-index faces that aren't polar, each in its smallest cell. In rev-vdW-DF2's tests of this slab with Cl, CO and an adatom, a finer k-mesh than the energies' moved an energy of adsorption by up to 0.03 eV (1.3%), a wider cell (where the site was the same) by 0.01 eV (0.4%), and more held layers by 0.01 eV (0.6%), where the percentages are of those energies' mean size. In rev-vdW-DF2 3.5% of the bulk crystal's phonon modes are imaginary, down to 125i cm⁻¹, so it may distort, though this slab didn't. By that functional's static energies this ending would take up more N wherever the film is stable, so a lone fragment here binds to a face that would probably be partly covered. Vibrations are taken on a rigid slab, so by the reduced mass the stretch of a bond to one of its N, other than H's, can be a quarter or more too low. The film is taken to be this form of the crystal, though it may grow in another, or be amorphous.", "method": "Plane-wave PAW DFT in our DFT code. rev-vdW-DF2 made the structures and vibrations, from starts that learned potentials proposed, and r²SCAN+rVV10, optB88-vdW and RPBE are single points on those structures. optB88-vdW is close kin to rev-vdW-DF2, so their agreement shows little, and RPBE has no dispersion, so it binds large fragments too weakly. A star marks what is adsorbed. Each fragment is alone in its cell on a clean face, where a film that grows is crowded and rough. Energies are electronic, with no zero-point energy unless they say so. The slab is Mo72N36, with its lowest 72 atoms held, in a cell of 1.08 nm² by 27.5 Å, with a dipole correction. Its k-mesh is 2×2 shifted for structures and 3×3 shifted for energies, which are extrapolated from a Gaussian smearing of 0.2 eV. Each energy had a search for lower electronic states. rev-vdW-DF2's also tested for a magnet, and the other methods have spin only where it found one. Wavenumbers are with the slab held still, so by the reduced mass the stretch of a bond to one of its atoms is too low, by up to about half where that atom is much the lighter. Reactants and products are each at their lowest found, and apart, from runs that aren't among those timed here. Atoms count as bonded within 1.22 times the sum of their covalent radii plus 0.1 Å, and hollows of different stacking aren't told apart.", "search": "The learned potential PET-MAD began 18 scans and 40 guesses with the bonds half made, and refined the lowest, which it also tried at 24 other places. Another learned potential climbed from 32 copies of the lowest tops. DFT tried 2 of the lowest paths, and a lower one may exist. Moves between sites and conformers are taken to be faster than the step. One calculator jumped between all these structures, which is the likely cause of any warning on its trajectory's energy.", "known_errors": ["Against 15 barriers of small molecules on Ru, Rh, Ir and NiAl, derived from measurements (three are those of functionals that match molecular beams, one of them RPBE), the mean absolute error was 0.41 eV (46% of the mean size) in rev-vdW-DF2, 0.50 (55%) in r²SCAN+rVV10, 0.35 (39%) in optB88-vdW and 0.16 (18%) in RPBE. On average rev-vdW-DF2 put the 7 from the gas 0.56 eV (77%) too low, the 5 splittings on the surface 0.29 eV (31%) too low and the 3 recombinations 0.28 eV (22%) too high. In rev-vdW-DF2, 29 differences between them of over 0.2 eV (0.87 on average) were 58% off, and 86% had the right sign. So rev-vdW-DF2 missed our pass mark (0.2 eV and 25%, with differences under 50% off and 85% right in sign). RPBE met it. Trends between faces are barely tested. No measured case had a halogen, a precursor or a large ligand, or was on Mo or a silicide.", "In all 26 whole reactions that were checked against tabulated enthalpies (of metal halides, carbonyls and RuO₄), all four methods put the way from the gaseous precursor to the film too far uphill, by a mean 1.6 to 1.9 eV a molecule (47% to 57% of the mean size). Their spread doesn't show this error, and how it's shared among the steps is unknown.", "A random 162 steps were searched again on PET-MAD alone, about three times as hard and from another seed. In rev-vdW-DF2 its top was over 0.1 eV lower (about 14% of a typical barrier) in 24, and that much higher in 11. Only 10 of the lower ones were converged saddles that lead to the products, and those were at most 0.5 eV lower.", "As a test of the program alone, VASP made r²SCAN+rVV10 single points on the same structures for 1099 steps of smaller fragments without spin. Its barriers differed from our DFT code's by a mean 0.004 eV (0.6% of their mean size), and by at most 0.03."], "outcome": "The top is a saddle that was converged on DFT's forces, with a negative curvature along its mode. DFT relaxations from its two sides gave the structures before and after it. Those could stop at 0.05 eV/Å, so either may be a shelf and no true minimum.", "top_above_the_reactants_eV": {"rev-vdW-DF2": 1.75, "r²SCAN+rVV10": 1.83, "optB88-vdW": 1.81, "RPBE": 1.8, "range": "0.08 eV, 4% of their mean size (0.08 eV without RPBE)"}, "reaction_energy_eV": {"rev-vdW-DF2": 0.4, "r²SCAN+rVV10": 0.42, "optB88-vdW": 0.4, "RPBE": 0.31, "range": "0.11 eV, 29% of their mean size (0.02 eV without RPBE)", "signs": "agree"}, "rates": {"about": "By transition-state theory, at kT/h over the highest in free energy of the top and the two sides, with no tunnelling, diffusion or count of equivalent paths. Where two fragments meet, a constant is per site, and is to be multiplied by both coverages. The adsorbate's atoms vibrate harmonically on a rigid slab, with imaginary modes and those under 50 cm⁻¹ raised to that, which understates the entropy of what is loosely bound.", "°C": [200, 300, 400], "forward": {"rev-vdW-DF2_zero_point_change_to_the_top_eV": -0.12, "rev-vdW-DF2_prefactor_over_the_top_at_300_°C_per_s": "5.2e+12", "log10_rate_constant_per_s": {"rev-vdW-DF2": [-4.7, -1.6, 0.5], "r²SCAN+rVV10": [-5.5, -2.3, -0.1], "optB88-vdW": [-5.3, -2.1, 0.1], "RPBE": [-5.2, -2.1, 0.2], "range": [0.8, 0.7, 0.6], "range_without_RPBE": [0.8, 0.7, 0.6]}}, "backward": {"rev-vdW-DF2_zero_point_change_to_the_top_eV": -0.1, "rev-vdW-DF2_prefactor_over_the_top_at_300_°C_per_s": "1.3e+12", "log10_rate_constant_per_s": {"rev-vdW-DF2": [-1.2, 1.1, 2.7], "r²SCAN+rVV10": [-1.8, 0.6, 2.3], "optB88-vdW": [-1.8, 0.6, 2.3], "RPBE": [-2.7, -0.1, 1.7], "range": [1.5, 1.2, 1.0], "range_without_RPBE": [0.6, 0.5, 0.4]}}}, "in_rev-vdW-DF2": {"apart": {"MoO2(NH)*": "Mo to 4 Mo; N to 1 Mo; O to 1 Mo (×2)", "MoO(OH)N*": "Mo to 4 Mo; N to 2 Mo; O to 1 Mo"}, "along_the_path": {"before": {"eV_against_the_top_on_the_structures_mesh": -1.59, "parting_N2–H3_Å": 1.02, "forming_H3–O4_Å": 3.47, "bonded": "Mo to 4 Mo; N to 1 Mo; O to 1 Mo (×2)"}, "top": {"eV_against_the_top_on_the_structures_mesh": 0.0, "parting_N2–H3_Å": 1.33, "forming_H3–O4_Å": 1.32, "bonded": "Mo to 4 Mo; N to 1 Mo; O to 1 Mo (×2)"}, "after": {"eV_against_the_top_on_the_structures_mesh": -1.29, "parting_N2–H3_Å": 3.02, "forming_H3–O4_Å": 0.97, "bonded": "Mo to 4 Mo; N to 1 Mo; O to 1 Mo (×2)"}}, "at_the_top": {"bonds_to_the_slab_Å": {"Mo1–Mo(s)": [2.66, 2.73, 2.81, 2.88], "N2–Mo(s)": [1.97], "O4–Mo(s)": [1.99], "O5–Mo(s)": [2.02]}, "own_bonds_Å": {"Mo1–N2": 1.88, "Mo1–H3": 1.97, "N2–H3": 1.33, "Mo1–O4": 2.1, "Mo1–O5": 1.85}, "bader_charge_e": -1.35, "bader_charges_e": {"Mo1": 1.32, "N2": -1.08, "H3": 0.47, "O4": -1.08, "O5": -0.98}, "work_function_eV": {"clean": 4.15, "with_it": 4.64}, "d_band_centre_of_the_bonded_atoms_when_clean_eV": -0.3, "largest_move_of_a_slab_atom_Å": 0.2, "wavenumbers_cm-1": "1693i 108 139 196 216 238 308 372 421 523 573 679 706 1089 1573", "structure_Å": "Mo1 0.00 0.00 1.66; N2 -1.54 -1.08 1.76; H3 -1.93 0.18 1.98; O4 -1.54 1.43 1.84; O5 1.45 -1.14 1.84; Mo(s) 1.42 1.58 -0.28; Mo(s) -1.53 -1.30 -0.20; Mo(s) -1.44 1.62 -0.13; Mo(s) 1.43 -1.31 -0.17"}}, "run_times": ["a search for a fragment's poses with the learned potential PET-MAD (113 atoms): 797 s on 16 vCPUs (AMD EPYC).", "a search for a step's saddles with the learned potential PET-MAD (113 atoms): 1,785 s on 16 vCPUs (Intel Xeon).", "rev-vdW-DF2 search for a saddle and its ends in our DFT code, with the learned potential PET-MAD choosing the steps (113 atoms): 1,325 s on 16 vCPUs (Intel Xeon).", "rev-vdW-DF2 relaxation of a slab in our DFT code (108 atoms): 56 s on 16 vCPUs (AMD EPYC).", "rev-vdW-DF2 single point on a slab in our DFT code, with a search for lower electronic states, 3 runs (108 to 113 atoms): 31 to 1,487 s each on 16 vCPUs (AMD EPYC, Intel Xeon).", "r²SCAN+rVV10 single point on a slab in our DFT code, with a search for lower electronic states, 2 runs (108 to 113 atoms): 208 to 227 s each on 16 vCPUs (AMD EPYC).", "optB88-vdW single point on a slab in our DFT code, with a search for lower electronic states, 2 runs (108 to 113 atoms): 95 to 248 s each on 16 vCPUs (Intel Xeon).", "RPBE single point on a slab in our DFT code, with a search for lower electronic states, 2 runs (108 to 113 atoms): 120 to 122 s each on 16 vCPUs (Intel Xeon).", "searches for saddles and their ends with a learned potential, and not DFT (113 atoms): 19 s on one shared H100.", "rev-vdW-DF2 force constants of an adsorbate by finite differences in our DFT code (113 atoms): 1,003 s on 16 vCPUs (Intel Xeon)."]}